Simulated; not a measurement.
{"formula": "MnNi5Si", "space_group": "P4/mmm", "property": "relaxed structure and formation energy", "method": {"name": "r²SCAN", "program": "dft", "known_error": "On magnetic metals in our tests, it missed measured formation enthalpies by 0.08 eV per atom and volumes by 2% on average. Its competing phases and elements may have used any of our builds. Put on one zero, their energies agreed within 0.13 meV per atom in nine of ten, but about one magnetic run in fifty ended in another state."}, "notes": ["A learned potential took the relaxation's first steps, and DFT finished it. No distortion of lower symmetry was looked for, except any that an order of spins or orbitals brings, so the crystal may be unstable against one.", "The hull is built from a list of measured and predicted phases of these elements, in the same method. Most of those were relaxed by a learned potential and then loosely by DFT, which in a few left the potential's cell as it was.", "In our tests the cohesive energies of 22 transition metals missed by 0.4 eV per atom on average, and a compound carries its elements' errors in proportion.", "The states at the Fermi level are averaged over about 0.1 eV.", "A label such as Ni1 counts that element's sites, in the structure's order.", "The formation energy is relative to antiferromagnetic δ-Mn (lower in r²SCAN than its usual form), ferromagnetic fcc Ni and diamond Si.", "Our list of phases has no other structure of this formula, so none was compared.", "r²SCAN can give a metal moments that are too large, or that the real one lacks, and can choose the wrong order."], "structure": {"cell": {"a": 3.584, "c": 6.297}, "sites": [["Mn", "1a", 0, 0, 0], ["Ni", "1c", 0.5, 0.5, 0], ["Ni", "4i", 0, 0.5, 0.2824], ["Si", "1d", 0.5, 0.5, 0.5]], "relaxed_in": "r²SCAN", "before_relaxation": {"source": "a calculated one from the Alexandria database", "space_group": "P4/mmm", "cell": {"a": 3.618, "c": 6.302}, "sites": [["Mn", "1a", 0, 0, 0], ["Ni", "1c", 0.5, 0.5, 0], ["Ni", "4i", 0, 0.5, 0.2812], ["Si", "1d", 0.5, 0.5, 0.5]]}}, "values": {"formation_energy_eV_per_atom": -0.233, "energy_above_hull_meV_per_atom": 119, "cohesive_energy_eV_per_atom": 4.68, "band_gap_eV": 0.0, "states_at_fermi_level_per_eV_per_atom": 0.77, "unenhanced_sommerfeld_coefficient_mJ_per_K2_per_mol_of_atoms": 1.81, "density_g_per_cm3": 7.73, "volume_Å3_per_atom": 11.56, "magnetic_order": "ferromagnetic", "kind_of_order_is_decided_in_this_method": true, "net_moment_μB_per_formula_unit": 4.65, "dimensions_of_bonding": 3, "is_polar": false, "nearest_neighbours_Å": {"Ni–Si": 2.26, "Mn–Ni": 2.52, "Ni–Ni": 2.52}, "neighbours": {"Mn": "12 Ni (8 at 2.52 and 4 at 2.53 Å) [cuboctahedron]", "Ni1": "8 Ni at 2.52 Å and 4 Mn at 2.53 Å [cuboctahedron]", "Ni2": "2 Si at 2.26 Å (105° apart), 2 Mn at 2.52 Å and 7 Ni (2 at 2.52, 4 at 2.53 and 1 at 2.74 Å)", "Si": "8 Ni at 2.26 Å [cube]"}, "shortest_distances_of_other_pairs_Å": {"Mn–Mn": 3.58, "Si–Si": 3.58}, "lowest_mixture_of_other_formulas": [{"formula": "MnNi3", "space_group": "Pm-3m", "share_of_atoms": 0.422, "formation_energy_eV_per_atom": -0.203, "structure_is_from": "the Materials Project"}, {"formula": "Ni3Si", "space_group": "Pm-3m", "share_of_atoms": 0.398, "formation_energy_eV_per_atom": -0.437, "structure_is_from": "the Materials Project"}, {"formula": "Mn6Ni16Si7", "space_group": "Fm-3m", "share_of_atoms": 0.18, "formation_energy_eV_per_atom": -0.518, "structure_is_from": "the Materials Project"}], "energy_above_that_mixture_meV_per_atom": 119}, "run_times": {"relaxation_and_ground_state": ["The learned potential PET-OMat, first guess at the structure, which DFT may not use (7 atoms): 14 s on 4 vCPUs (AMD EPYC).", "r²SCAN single point, 11 runs (spin-polarised): from 10 s (7 atoms, 128 k-points) to 28 s (7 atoms, 1,152 k-points) on 4 vCPUs (Intel Xeon), summing to 3.0 min.", "r²SCAN single point, 3 runs (spin-polarised): from 18 s (14 atoms, 250 k-points, light settings) to 41 s (28 atoms, 96 k-points, light settings) on 16 vCPUs (Intel Xeon), summing to 82 s.", "r²SCAN relaxation, 3 runs (spin-polarised): from 10 s (7 atoms, 486 k-points, 6 steps) to 17 s (7 atoms, 1,152 k-points, 4 steps) on 16 vCPUs, summing to 38 s.", "r²SCAN single point with band energies (7 atoms, 1,152 k-points, bands at 242 k-points, spin-polarised): 11 s on 16 vCPUs (Intel Xeon).", "Together these used 48 vCPU-minutes."]}}